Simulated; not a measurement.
{"material": "amorphous SiO₂/largely crystalline HfO₂ with an oxide layer of 50% Be and 50% Ti", "family": "dipole layers between amorphous silica and largely crystalline hafnia", "design": {"dopant": "Ti", "codopant": "Be", "share": 50}, "added_cations_1e14_per_cm2": {"Be": 3.63, "Ti": 3.63}, "method": "Learned potentials made this structure. NEP89 quenched the two films, and PET-MAD relaxed them, and then, with every mass set to 25 u, melted the middle of the stack at 5000 K, held it at 3200 K for 4.5 ps, cooled it to 1400 K in 9 ps and then to 100 K, and relaxed it. r²SCAN at 500 eV (PAW, Γ point, dipole correction) then relaxed it for up to 12 steps, towards 0.12 eV/Å. Atoms tagged 0 stayed where the potentials put them, and those tagged 2 moved as one body. The undoped stacks' and crystalline oxides' values were calculated beforehand in the DFT code, with the same PAW files. A threshold shift is the vacuum step of a blank, which is the same stack with a layer of HfO₂, less this stack's.", "check_against_measurements": "This method missed its check: for six elements, differences between mean shifts were 0.32 V off, where 0.25 was allowed and predicting no change gives 0.44. That supports a large change's direction, and not its size. The other quantities are unchecked. No measured shift was compared for Be. Measured with Ti alone, in other stacks: about +0.25 V for 1 nm of its oxide (Maeng et al., Applied Physics Letters 96, 082905, 2010).", "limits": "There is no silicon channel, gate metal or fixed charge, and the layer was put at the interface by hand. The potentials have no explicit long-range electrostatics. PET-MAD's energies favour large dipoles more than r²SCAN's do, so it probably exaggerates differences between layers. The slab's free faces can set its gap. The melt's height is fixed by an assumed volume for each oxide, which the added thickness mostly repeats.", "note": "This is one small glass. Its step scatters from glass to glass by 0.6 to 1.2 V, depending on the layer, so only the mean of many is a prediction. A state's shares are as the DFT code divides it among the atoms, and another division would give other shares.", "zero_of_the_shifts": "The blank only adds HfO₂ to HfO₂, which should shift nothing, yet its vacuum step lies 0.26 ± 0.05 V from that of the stack with no layer, for an unknown cause. So the zero of these shifts is unsure by about that much, and those from the blank were mostly more negative than the measured ones.", "threshold_shift_of_all_cells_V": {"mean": 0.081, "standard_error": 0.068, "cells": 128, "mean_from_the_stack_with_no_layer": 0.345}, "r2SCAN": {"vacuum_step_hafnia_less_silica_eV": -0.792, "slab_gap_eV": 2.648, "highest_filled_state_shares": {"O": 0.95, "Si": 0.0, "Hf": 0.05, "Ti": 0.0, "Be": 0.0}, "lowest_empty_state_shares": {"O": 0.2, "Si": 0.01, "Hf": 0.01, "Ti": 0.78, "Be": 0.01}, "threshold_shift_V": -0.868, "largest_force_left_eV_per_angstrom": 0.05, "dopants": {"Be": {"effective_coordination_number": 3.19, "oxygen_bond_angstrom": 1.571, "share_of_its_oxygens_on_Si": 0.64, "share_of_its_oxygens_on_Hf": 0.5}, "Ti": {"effective_coordination_number": 3.71, "oxygen_bond_angstrom": 1.826, "share_of_its_oxygens_on_Si": 0.57, "share_of_its_oxygens_on_Hf": 0.36}}, "Si_O_Si_bridges": 39, "oxygens_on_one_Si": 18, "O_O_bonds": 0}, "structure_from_the_learned_potentials": {"cell_angstrom": [10.5, 10.5, 28.0], "elements": "O O O O O O Si O O O O Si O Si O O O O O O Si Si O O O Si O O Si Si O O Si O O O Si Si O O O Si O Si O Si O O O O O Si Si Si O O Si Si O Si O Si O Si O O O Si O O O Si O Hf Hf O O Hf O Hf Hf O O Hf O O Hf O O O O O Hf Hf Hf O O O O O O Hf O Hf O O O Hf O Hf O Hf Hf Hf O O Hf O O O O O O Hf O O O O O O O O Hf O O O Hf Hf O O Hf Hf O O O O Ti O O Be Be Ti O O Ti Be O O O O Be Ti O O", "tags": "01110010100100101010101110010100001011001011010001100111001001001101110112221122112222222111111122212222122211122111112121111222112112212122211111111111111111111111", "positions_angstrom": [[5.513, 0.102, 5.44], [9.736, 0.694, 9.815], [1.341, 7.307, 14.088], [6.577, 7.115, 10.077], [1.048, 9.253, 6.204], [4.401, 6.578, 8.329], [4.311, 3.844, 9.541], [0.268, 1.223, 5.399], [4.565, 0.514, 11.763], [9.171, 1.807, 7.385], [7.974, 6.078, 5.271], [2.941, 0.474, 11.565], [6.774, 4.021, 6.249], [9.333, 6.546, 8.013], [6.784, 2.128, 11.825], [2.059, 8.61, 8.518], [7.986, 7.537, 12.276], [5.366, 3.629, 8.331], [9.133, 6.641, 9.662], [2.837, 3.448, 8.891], [5.28, 7.592, 9.246], [8.251, 4.642, 6.05], [4.229, 5.156, 10.542], [5.931, 9.15, 14.911], [1.878, 2.597, 13.673], [6.03, 10.327, 8.454], [4.247, 4.987, 6.286], [6.361, 0.433, 9.902], [10.263, 1.562, 8.538], [2.585, 8.497, 10.013], [8.074, 7.434, 7.458], [4.642, 2.486, 6.032], [9.298, 1.867, 5.765], [9.106, 3.44, 5.328], [7.111, 1.361, 14.47], [2.879, 0.58, 5.939], [5.633, 1.419, 10.961], [0.836, 3.511, 12.784], [4.71, 0.629, 7.914], [7.489, 8.835, 5.344], [0.096, 9.668, 12.03], [4.408, 0.924, 6.324], [8.506, 9.046, 10.29], [0.596, 0.785, 15.847], [7.22, 0.104, 7.401], [4.301, 5.598, 12.143], [5.75, 8.758, 8.217], [9.016, 5.047, 7.439], [2.831, 7.26, 6.383], [2.237, 1.822, 11.023], [2.49, 10.036, 10.385], [1.318, 0.357, 6.32], [1.547, 7.996, 7.11], [1.708, 3.042, 10.064], [9.846, 2.765, 12.908], [1.284, 4.02, 11.298], [7.268, 7.373, 6.025], [4.265, 6.544, 6.706], [7.055, 6.325, 14.688], [5.257, 3.793, 6.718], [1.049, 0.831, 7.857], [6.559, 4.945, 13.981], [5.643, 7.14, 6.064], [7.098, 10.354, 5.789], [4.752, 2.646, 10.496], [4.162, 8.176, 10.232], [0.276, 7.023, 7.393], [9.416, 10.162, 11.014], [3.753, 7.068, 12.638], [0.348, 2.898, 9.211], [8.124, 0.929, 5.127], [8.077, 7.51, 10.624], [9.28, 9.966, 19.152], [0.44, 1.887, 22.442], [0.441, 7.142, 22.44], [5.693, 3.04, 22.864], [1.835, 7.45, 18.532], [3.61, 3.513, 14.677], [9.194, 8.292, 22.865], [9.191, 9.727, 21.336], [9.277, 8.68, 17.222], [7.488, 4.777, 17.174], [2.185, 8.289, 22.866], [7.44, 7.143, 22.445], [7.44, 0.638, 20.856], [3.94, 0.638, 20.854], [2.191, 4.476, 21.344], [5.691, 8.291, 22.873], [9.191, 5.849, 22.814], [2.292, 1.843, 18.618], [2.151, 0.694, 15.559], [5.844, 4.675, 19.138], [0.567, 5.708, 15.369], [5.742, 9.011, 17.167], [7.498, 0.846, 18.711], [2.062, 4.664, 19.2], [7.444, 3.364, 21.049], [3.94, 5.889, 20.858], [0.444, 5.88, 20.861], [3.8, 9.232, 17.637], [0.442, 3.355, 21.051], [3.94, 7.14, 22.445], [5.688, 0.6, 22.81], [2.189, 9.725, 21.335], [0.419, 4.761, 17.35], [0.44, 8.604, 21.042], [2.193, 5.847, 22.815], [5.692, 4.48, 21.339], [5.853, 5.414, 12.594], [3.996, 0.618, 18.677], [9.539, 4.28, 15.456], [5.69, 9.728, 21.341], [9.194, 4.478, 21.343], [7.433, 5.997, 18.78], [5.169, 0.627, 16.656], [7.592, 9.915, 17.228], [0.403, 0.803, 18.797], [5.779, 9.939, 19.126], [2.188, 3.037, 22.872], [7.496, 2.274, 17.195], [3.941, 3.363, 21.054], [3.966, 3.246, 16.862], [9.298, 2.017, 18.887], [5.868, 3.483, 17.537], [5.6, 1.958, 18.875], [9.189, 0.597, 22.809], [3.941, 8.611, 21.056], [0.44, 0.63, 20.857], [5.561, 4.144, 14.995], [9.093, 7.307, 18.722], [7.439, 5.89, 20.861], [0.374, 2.145, 16.828], [2.099, 3.577, 17.604], [9.191, 3.039, 22.869], [5.689, 5.849, 22.813], [4.165, 1.551, 14.253], [7.441, 1.894, 22.438], [0.434, 6.213, 18.778], [7.44, 8.611, 21.054], [2.189, 0.595, 22.807], [3.94, 1.89, 22.44], [9.133, 3.56, 17.385], [2.138, 9.971, 19.245], [6.425, 7.314, 17.705], [9.133, 4.715, 19.167], [8.643, 0.372, 12.336], [7.413, 7.966, 14.065], [10.455, 7.15, 16.6], [2.508, 10.282, 13.002], [2.62, 0.962, 14.133], [9.361, 4.116, 13.934], [5.565, 0.54, 14.935], [10.155, 0.544, 14.589], [1.722, 7.644, 11.082], [2.193, 8.085, 12.815], [9.976, 10.44, 13.227], [0.221, 10.15, 17.025], [7.821, 4.003, 13.558], [2.252, 4.647, 15.683], [3.496, 4.528, 13.026], [2.565, 8.715, 18.402], [8.028, 2.034, 13.07], [0.268, 4.898, 13.468], [8.635, 8.485, 15.164]]}, "structure_after_r2SCAN": {"cell_angstrom": [10.5, 10.5, 28.0], "elements": "O O O O O O Si O O O O Si O Si O O O O O O Si Si O O O Si O O Si Si O O Si O O O Si Si O O O Si O Si O Si O O O O O Si Si Si O O Si Si O Si O Si O Si O O O Si O O O Si O Hf Hf O O Hf O Hf Hf O O Hf O O Hf O O O O O Hf Hf Hf O O O O O O Hf O Hf O O O Hf O Hf O Hf Hf Hf O O Hf O O O O O O Hf O O O O O O O O Hf O O O Hf Hf O O Hf Hf O O O O Ti O O Be Be Ti O O Ti Be O O O O Be Ti O O", "tags": "01110010100100101010101110010100001011001011010001100111001001001101110112221122112222222111111122212222122211122111112121111222112112212122211111111111111111111111", "positions_angstrom": [[5.513, 0.102, 5.44], [9.719, 0.681, 9.785], [1.397, 7.271, 14.039], [6.587, 7.087, 10.05], [1.048, 9.253, 6.204], [4.401, 6.578, 8.329], [4.31, 3.848, 9.537], [0.268, 1.223, 5.399], [4.549, 0.482, 11.696], [9.171, 1.807, 7.385], [7.974, 6.078, 5.271], [2.924, 0.445, 11.534], [6.774, 4.021, 6.249], [9.333, 6.546, 8.013], [6.765, 2.103, 11.838], [2.059, 8.61, 8.518], [8.047, 7.493, 12.225], [5.366, 3.629, 8.331], [9.152, 6.618, 9.652], [2.837, 3.448, 8.891], [5.288, 7.588, 9.241], [8.251, 4.642, 6.05], [4.245, 5.174, 10.508], [6.022, 9.115, 14.8], [1.957, 2.559, 13.609], [6.03, 10.327, 8.454], [4.247, 4.987, 6.286], [6.375, 0.452, 9.887], [10.263, 1.562, 8.538], [2.591, 8.451, 10.006], [8.074, 7.434, 7.458], [4.642, 2.486, 6.032], [9.298, 1.867, 5.765], [9.106, 3.44, 5.328], [7.214, 1.364, 14.432], [2.879, 0.58, 5.939], [5.623, 1.419, 10.946], [0.91, 3.474, 12.728], [4.71, 0.629, 7.914], [7.489, 8.835, 5.344], [0.095, 9.616, 11.947], [4.408, 0.924, 6.324], [8.475, 9.029, 10.232], [0.676, 0.71, 15.756], [7.22, 0.104, 7.401], [4.34, 5.607, 12.107], [5.75, 8.758, 8.217], [9.016, 5.047, 7.439], [2.831, 7.26, 6.383], [2.202, 1.774, 10.967], [2.466, 9.981, 10.388], [1.318, 0.357, 6.32], [1.547, 7.996, 7.11], [1.712, 3.023, 10.034], [9.921, 2.724, 12.826], [1.358, 4.022, 11.257], [7.268, 7.373, 6.025], [4.265, 6.544, 6.706], [7.127, 6.29, 14.636], [5.257, 3.793, 6.718], [1.049, 0.831, 7.857], [6.635, 4.934, 13.884], [5.643, 7.14, 6.064], [7.098, 10.354, 5.789], [4.742, 2.657, 10.502], [4.176, 8.172, 10.228], [0.276, 7.023, 7.393], [9.404, 10.128, 10.962], [3.806, 7.076, 12.612], [0.335, 2.904, 9.204], [8.124, 0.929, 5.127], [8.088, 7.488, 10.588], [9.373, 9.869, 19.029], [0.533, 1.788, 22.314], [0.534, 7.043, 22.312], [5.786, 2.941, 22.736], [1.94, 7.35, 18.387], [3.701, 3.471, 14.598], [9.287, 8.192, 22.737], [9.284, 9.628, 21.208], [9.343, 8.603, 17.15], [7.571, 4.692, 17.053], [2.278, 8.19, 22.738], [7.533, 7.044, 22.317], [7.533, 0.539, 20.728], [4.033, 0.538, 20.726], [2.284, 4.377, 21.216], [5.784, 8.192, 22.745], [9.284, 5.75, 22.686], [2.382, 1.753, 18.494], [2.24, 0.65, 15.5], [5.938, 4.602, 19.02], [0.633, 5.632, 15.295], [5.842, 8.935, 17.053], [7.582, 0.77, 18.6], [2.145, 4.565, 19.075], [7.537, 3.265, 20.921], [4.033, 5.79, 20.73], [0.536, 5.781, 20.733], [3.898, 9.14, 17.51], [0.535, 3.256, 20.923], [4.033, 7.041, 22.317], [5.78, 0.501, 22.682], [2.282, 9.626, 21.207], [0.5, 4.679, 17.234], [0.533, 8.505, 20.914], [2.286, 5.748, 22.687], [5.785, 4.381, 21.211], [5.901, 5.434, 12.523], [4.076, 0.526, 18.565], [9.6, 4.198, 15.35], [5.783, 9.629, 21.213], [9.287, 4.379, 21.214], [7.541, 5.908, 18.655], [5.26, 0.563, 16.544], [7.677, 9.858, 17.109], [0.496, 0.712, 18.685], [5.875, 9.85, 18.993], [2.281, 2.938, 22.744], [7.577, 2.193, 17.102], [4.034, 3.264, 20.926], [4.055, 3.183, 16.745], [9.394, 1.923, 18.774], [5.95, 3.399, 17.44], [5.675, 1.87, 18.761], [9.282, 0.498, 22.681], [4.034, 8.512, 20.928], [0.533, 0.531, 20.729], [5.648, 4.092, 14.866], [9.192, 7.218, 18.645], [7.532, 5.791, 20.733], [0.448, 2.068, 16.72], [2.178, 3.49, 17.483], [9.284, 2.94, 22.741], [5.782, 5.75, 22.685], [4.248, 1.5, 14.167], [7.534, 1.795, 22.31], [0.531, 6.129, 18.666], [7.533, 8.512, 20.926], [2.282, 0.496, 22.679], [4.032, 1.791, 22.312], [9.209, 3.472, 17.276], [2.223, 9.864, 19.112], [6.598, 7.258, 17.544], [9.222, 4.62, 19.045], [8.653, 0.344, 12.286], [7.475, 7.932, 13.999], [10.504, 7.074, 16.505], [2.512, 10.262, 12.973], [2.692, 0.937, 14.08], [9.434, 4.084, 13.829], [5.658, 0.502, 14.834], [10.233, 0.496, 14.497], [1.744, 7.561, 11.053], [2.23, 8.056, 12.773], [10.002, 10.393, 13.152], [0.301, 10.062, 16.91], [7.902, 4.017, 13.421], [2.338, 4.6, 15.592], [3.55, 4.525, 12.976], [2.662, 8.622, 18.262], [8.086, 2.03, 13.013], [0.334, 4.866, 13.386], [8.724, 8.442, 15.06]]}, "run_times": ["melt and quench of 2 cells with the learned potential PET-MAD, 64 runs (164 atoms): 2,217 to 6,527 s each on 4 vCPUs (AMD EPYC, Intel Xeon).", "r²SCAN relaxation, 128 runs (164 atoms): 104 to 839 s each on 16 vCPUs (AMD EPYC, Intel Xeon).", "HSE06 single point, 4 runs (164 atoms): 380 to 562 s each on 16 vCPUs (AMD EPYC)."]}